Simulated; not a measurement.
{"film": "amorphous Ga–Zn oxide (Ga:Zn = 1:1)", "defect": "one Cl in place of an O", "method": "Plane-wave PAW DFT in our DFT code, at the one k-point (¼, ¼, ¼) and at the film's own fixed lattice. r²SCAN found the structures, with the middle of a smooth cutoff at 330 eV in the searches and then at 540 eV. HSE06, DD-PBE0 and HISS are single points at those structures, at 510 eV. DD-PBE0 has 1/ε∞ = 0.306 of exact exchange, by the film's calculated ε∞, and HISS is a double range-separated hybrid. An even number of electrons was relaxed without spin, and then tested for a lower magnetic state in r²SCAN, but not in the hybrids. \"HSE06, relaxed\" is no single point, but has each structure converged again in HSE06. At each charge DFT relaxed starting structures about the site. Where a first round of those gave a form of the wanted sort, with an even number of electrons, a learned potential proposed more. The lowest form of that sort was taken, which needn't be the lowest in the cell. Where hops were searched, it then settled, step by step, into any lower minimum that it reaches with its charge kept, either over less than 0.2 eV or, if that minimum is no hop away, by a way no higher than its lowest hop. The film wasn't annealed about it. At +1 it's the ion Cl⁻ at the chosen O's site, or within 2.5 Å of it. At −1, r²SCAN searched for a form that traps two further electrons on metals, of which one lies within 4.2 Å of that site or of the ion. Where there is none, or the level (+1/−1) lies over the conduction edge, it's a shallow donor as far as this search shows, and any such trap is at most metastable. Its starts had the ion at or beside its site, so that form and level are for an ion that has had no time to diffuse away. Parting into a neutral vacancy and a distant ion is often lower, and is estimated apart, where both were calculated. That adds the vacancy's formation energy to that of the added ion that is its cell's lowest in r²SCAN, with no interaction or barrier. Charge 0 wasn't searched, since all three traps of one electron that we tested gave it to the band in a larger cell. A formation energy has the Fermi level at the same method's conduction edge, counts Cl from ½Cl₂ and O from ½O₂ at rest, and has Kumagai and Oba's correction for a charge's images. A level (q/q′) is the Fermi level at which those charges' lowest forms tie. Unless they say otherwise, levels are counted from the same method's conduction edge in the perfect cell, with its atoms at rest, so a positive one is in the band. The valence edge is that cell's highest filled level, and a level under it means that the holes would rather be in the band. Two charges' forms may lie at different places, and what is calculated from both then includes the energy of that move. A site that has no such form, as one that traps nothing, has no value. Two sites that lead to one form count once. Each quantity is over the sites that have it in all the methods shown, if there are at least four, and a method that lacks over a fifth of its sites isn't shown. Any groups are by the metals about the defect's anion, or for a level or a filling about the O that was taken out.", "film's_making": "The film is modelled by 8 cubic, periodic and stoichiometric cells of 162 atoms, with no surface and no hydrogen of their own. A learned potential cooled each from a melt, at 10 K/ps from 1,900 to 700 K, at no pressure. r²SCAN relaxed the cells to zero pressure, though a cube keeps a shear stress of about 1 GPa, and aged them: it put a vacancy (neutral, and +2) or a proton at each O, or a hydride beside each metal atom, relaxed, undid that and relaxed again, and kept any form that was over 0.04 eV lower with no O–O or metal–metal bond. A wider search can still find lower ones. A sputtered or ALD film isn't made so, and its structure may differ.", "known_errors": {"levels": "At 30 sites of ten such defects in three compositions, r²SCAN's search was repeated with up to twice the starts and other random shakes. Of their 55 forms, 51 kept their energy within 0.05 eV. The other four differed by 0.3 to 0.5 eV (20 to 35% of r²SCAN's mean gap), two each way, so a search can miss a lower form. The two that fell were among the five traps beside F or Cl, so the level (+1/−1) may well be too high, there by 0.15 eV. In cells four times as large, relaxed again in r²SCAN at the lower cutoff and with no new search, 55 formation energies moved by 0.13 eV, and 39 levels by 0.12 (root mean squares; both about 9% of that gap). Those of charged added O, of two holes and of two trapped electrons moved by up to 0.5. At the same structures, 16 r²SCAN levels differed in VASP by 0.04 eV, and 47 formation energies by 0.08 (root mean squares; 3 and 6% of that gap). At 15 sites this defect's formation energy at +1 was higher there, by 0.13 eV (9%) on average, for a reason that we haven't traced. From each method's conduction edge, 27 two-electron levels of added O, and of N, F or Cl in an O's place, lay on average 0.60 eV higher in r²SCAN than in the RPA with G₀W₀'s edge, and 0.42 higher in HSE06 (20 and 14% of G₀W₀'s gap). DD-PBE0's and HISS's differed from the RPA's by 2 and 4% of it (root mean squares)."}, "lab_check": {"levels": "No energy or level of this defect in an amorphous film was compared with a measurement, so those and their trends with composition are unchecked. In crystals, the enthalpies of making ZnCl₂, GaCl₃ and InCl₃ from their metals' oxides and Cl₂, with O₂ given off, were compared with measured ones, at 298 K and with r²SCAN's harmonic modes. HSE06's were 0.06 eV off for each Cl (a root mean square; 25% of these small enthalpies), within our bar of 0.2 eV, r²SCAN's 28%, DD-PBE0's 24% and HISS's 9%. HSE06's changes between metals were off by 12% of the measured changes, within our bar of 50%. None has dispersion, which would lower these open crystals, so errors may cancel there. HSE06's gap of amorphous InGaZnO₄ is 21% under measured ones, and DD-PBE0's and HISS's are 8 to 9% over."}, "density_g/cm³": 5.17, "sites": "8 in 8 cells, each an O that was chosen at random, apart from its cell's others", "of_which_had_their_hops_searched,_and_so_could_settle_lower": 8, "mean_gap_eV": {"r²SCAN": 1.71, "HSE06": 2.94, "DD-PBE0": 4.21, "HISS": 3.86, "HSE06, relaxed": 2.97}, "sites_with_a_form_from_r²SCAN's_search,_by_charge": {"+1": 8, "−1": 8}, "sites_with_both_even_charges,_by_the_stablest_at_the_conduction_edge": {"r²SCAN": {"+1": 7, "−1": 1}, "HSE06": {"+1": 6, "−1": 2}, "DD-PBE0": {"−1": 8}, "HISS": {"−1": 7, "+1": 1}, "HSE06, relaxed": {"+1": 6, "−1": 2}}, "the level (+1/−1) from the conduction edge, in eV": {"sites": 8, "mean": {"r²SCAN": 0.39, "HSE06": 0.12, "DD-PBE0": -0.39, "HISS": -0.21, "HSE06, relaxed": 0.1}, "standard_deviation": {"r²SCAN": 0.2, "HSE06": 0.21, "DD-PBE0": 0.2, "HISS": 0.19, "HSE06, relaxed": 0.21}, "least": {"r²SCAN": -0.04, "HSE06": -0.33, "DD-PBE0": -0.81, "HISS": -0.58, "HSE06, relaxed": -0.35}, "most": {"r²SCAN": 0.54, "HSE06": 0.29, "DD-PBE0": -0.2, "HISS": 0.02, "HSE06, relaxed": 0.28}, "note": "At 2 of the 8 the trap is shallow in r²SCAN, and a larger cell may not hold it."}, "the formation energy at charge +1, in eV": {"sites": 8, "mean": {"r²SCAN": 1.87, "HSE06": 2.33, "DD-PBE0": 2.84, "HISS": 2.82, "HSE06, relaxed": 2.34}, "standard_deviation": {"r²SCAN": 0.29, "HSE06": 0.34, "DD-PBE0": 0.34, "HISS": 0.35, "HSE06, relaxed": 0.34}, "least": {"r²SCAN": 1.52, "HSE06": 1.89, "DD-PBE0": 2.37, "HISS": 2.33, "HSE06, relaxed": 1.89}, "most": {"r²SCAN": 2.39, "HSE06": 2.91, "DD-PBE0": 3.41, "HISS": 3.41, "HSE06, relaxed": 2.93}, "HSE06's_mean_by_the_metals": {"GaZn": "2.51 at 3 sites", "GaZn2": "2.21 at 3 sites"}}, "the formation energy at charge −1, in eV": {"sites": 8, "mean": {"r²SCAN": 2.65, "HSE06": 2.57, "DD-PBE0": 2.07, "HISS": 2.41, "HSE06, relaxed": 2.54}, "standard_deviation": {"r²SCAN": 0.41, "HSE06": 0.44, "DD-PBE0": 0.44, "HISS": 0.44, "HSE06, relaxed": 0.44}, "least": {"r²SCAN": 1.8, "HSE06": 1.69, "DD-PBE0": 1.21, "HISS": 1.57, "HSE06, relaxed": 1.66}, "most": {"r²SCAN": 3.03, "HSE06": 3.01, "DD-PBE0": 2.53, "HISS": 2.93, "HSE06, relaxed": 2.98}, "note": "At 2 of the 8 the trap is shallow in r²SCAN, and a larger cell may not hold it."}, "the Fermi level at which the ion at charge +1 would take two electrons and part into a neutral vacancy and a distant ion, from the conduction edge, in eV": {"sites": 8, "mean": {"r²SCAN": 0.33, "HSE06": 0.07, "DD-PBE0": -0.44, "HISS": -0.24, "HSE06, relaxed": 0.05}, "standard_deviation": {"r²SCAN": 0.36, "HSE06": 0.38, "DD-PBE0": 0.4, "HISS": 0.43, "HSE06, relaxed": 0.38}, "least": {"r²SCAN": -0.13, "HSE06": -0.42, "DD-PBE0": -0.96, "HISS": -0.81, "HSE06, relaxed": -0.44}, "most": {"r²SCAN": 0.92, "HSE06": 0.71, "DD-PBE0": 0.25, "HISS": 0.51, "HSE06, relaxed": 0.69}}, "the energy of filling the same site's vacancy from ½Cl₂, from charge 0 to +1, with electrons at the conduction edge, in eV": {"sites": 8, "mean": {"r²SCAN": -2.08, "HSE06": -1.49, "DD-PBE0": -1.09, "HISS": -1.41, "HSE06, relaxed": -1.47}, "standard_deviation": {"r²SCAN": 0.42, "HSE06": 0.45, "DD-PBE0": 0.45, "HISS": 0.46, "HSE06, relaxed": 0.45}, "least": {"r²SCAN": -2.95, "HSE06": -2.41, "DD-PBE0": -2.02, "HISS": -2.35, "HSE06, relaxed": -2.39}, "most": {"r²SCAN": -1.59, "HSE06": -0.94, "DD-PBE0": -0.51, "HISS": -0.8, "HSE06, relaxed": -0.92}}, "the energy of filling the same site's vacancy from ½Cl₂, from charge +2 to +1, with electrons at the conduction edge, in eV": {"sites": 8, "mean": {"r²SCAN": -2.83, "HSE06": -2.78, "DD-PBE0": -3.38, "HISS": -3.32, "HSE06, relaxed": -2.79}, "standard_deviation": {"r²SCAN": 0.47, "HSE06": 0.51, "DD-PBE0": 0.56, "HISS": 0.65, "HSE06, relaxed": 0.51}, "least": {"r²SCAN": -3.28, "HSE06": -3.28, "DD-PBE0": -3.93, "HISS": -3.94, "HSE06, relaxed": -3.29}, "most": {"r²SCAN": -2.04, "HSE06": -1.97, "DD-PBE0": -2.45, "HISS": -2.18, "HSE06, relaxed": -1.98}}}